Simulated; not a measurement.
{"series": "The ions of MBr(CO)3, in the gas", "what_changes": "the central atom, M", "about": "These values are gathered from the members' own records, and the series may have further members that aren't given here. A pair of members is compared in the methods that have both. The methods disagree on it if two put it in opposite orders, each by more than any stated margin, and it's otherwise too close to tell if one is within that margin. Signs are counted likewise. A percentage is null where the mean size is within the margin. Agreement between methods doesn't show that they're right.", "quantities": [{"quantity": "the vertical ionisation energy, in eV", "methods_and_checks": ["Single points in PySCF, in a triple-zeta basis with diffuse functions (quadruple zeta for CCSD(T)), on ωB97X-D3(BJ) structures, with a shared spin–orbit shift and, unless the value is vertical, zero-point energy. A member may never have been made. The check that follows covers only the members that are marked as within it. On 24 measured vertical ionisation energies of transition metals' compounds (d⁰ and d¹⁰ halides and oxides, metallocenes and two carbonyls), ωB97M-V is off by a mean of 0.22 eV (2.3%), which passes the limit of 5% that was set beforehand, as do its trends."], "members": [{"member": "MoBr(CO)3", "ωB97M-V": 8.65, "PBE0-D3(BJ)": 8.71, "r²SCAN-D4": 8.69, "B2GP-PLYP-D3(BJ)": 8.82, "CCSD(T)": 8.73}, {"member": "MnBr(CO)3", "note": "The double hybrid lies 0.62 eV outside the other functionals' range for this value. Either side may be wrong, as where one determinant describes a species badly.", "ωB97M-V": 9.12, "PBE0-D3(BJ)": 9.14, "r²SCAN-D4": 9.26, "B2GP-PLYP-D3(BJ)": 9.88, "CCSD(T)": 9.34}, {"member": "FeBr(CO)3", "note": "The methods disagree on the spin of FeBr(CO)3: the quartet is lower in ωB97M-V, by up to 0.05 eV. The relaxed FeBr(CO)3 is taken as the doublet in every method.", "ωB97M-V": 8.4, "PBE0-D3(BJ)": 8.45, "r²SCAN-D4": 8.7, "B2GP-PLYP-D3(BJ)": 9.07, "CCSD(T)": 8.58}, {"member": "RuBr(CO)3", "ωB97M-V": 8.95, "PBE0-D3(BJ)": 8.92, "r²SCAN-D4": 8.92, "B2GP-PLYP-D3(BJ)": 9.08, "CCSD(T)": 8.95}, {"member": "CoBr(CO)3", "note": "The methods disagree on the spin of CoBr(CO)3: the singlet is lower in B2GP-PLYP-D3(BJ), by up to 0.13 eV. The relaxed CoBr(CO)3 is taken as the triplet in every method.", "ωB97M-V": 8.82, "PBE0-D3(BJ)": 8.85, "r²SCAN-D4": 9.05, "B2GP-PLYP-D3(BJ)": 9.48, "CCSD(T)": 8.9}, {"member": "RhBr(CO)3", "ωB97M-V": 9.12, "PBE0-D3(BJ)": 9.13, "r²SCAN-D4": 9.11, "B2GP-PLYP-D3(BJ)": 9.35, "CCSD(T)": 9.23}, {"member": "IrBr(CO)3", "ωB97M-V": 8.99, "PBE0-D3(BJ)": 9.07, "r²SCAN-D4": 9.01, "B2GP-PLYP-D3(BJ)": 9.26, "CCSD(T)": 9.16}], "agreement": {"margin": 0.05, "all methods": {"on_each_member's_sign": {"agree": 7, "disagree": 0}, "on_each_pair's_order": {"agree": 14, "disagree": 4, "too_close_to_tell": 3}}, "PBE0-D3(BJ) against ωB97M-V": {"on_each_member's_sign": {"agree": 7, "disagree": 0}, "on_each_pair's_order": {"agree": 19, "disagree": 0, "too_close_to_tell": 2}, "mean_difference": 0.0314, "mean_absolute_difference_as_percent_of_the_mean_size": 0.5, "mean_absolute_difference_in_changes_between_members_as_percent_of_their_mean_size": 14.1}, "r²SCAN-D4 against ωB97M-V": {"on_each_member's_sign": {"agree": 7, "disagree": 0}, "on_each_pair's_order": {"agree": 16, "disagree": 1, "too_close_to_tell": 4}, "mean_difference": 0.0986, "mean_absolute_difference_as_percent_of_the_mean_size": 1.2, "mean_absolute_difference_in_changes_between_members_as_percent_of_their_mean_size": 48.6}, "B2GP-PLYP-D3(BJ) against ωB97M-V": {"on_each_member's_sign": {"agree": 7, "disagree": 0}, "on_each_pair's_order": {"agree": 14, "disagree": 4, "too_close_to_tell": 3}, "mean_difference": 0.413, "mean_absolute_difference_as_percent_of_the_mean_size": 4.7, "mean_absolute_difference_in_changes_between_members_as_percent_of_their_mean_size": 101.5}, "CCSD(T) against ωB97M-V": {"on_each_member's_sign": {"agree": 7, "disagree": 0}, "on_each_pair's_order": {"agree": 18, "disagree": 0, "too_close_to_tell": 3}, "mean_difference": 0.12, "mean_absolute_difference_as_percent_of_the_mean_size": 1.4, "mean_absolute_difference_in_changes_between_members_as_percent_of_their_mean_size": 29.1}}}, {"quantity": "the adiabatic ionisation energy, in eV", "methods_and_checks": ["Single points in PySCF, in a triple-zeta basis with diffuse functions (quadruple zeta for CCSD(T)), on ωB97X-D3(BJ) structures, with a shared spin–orbit shift and, unless the value is vertical, zero-point energy. A member may never have been made. Each ion has the lowest form that any start reached. Other isomers weren't searched for, and may lie lower. The check that follows covers only the members that are marked as within it. On 23 measured adiabatic ionisation energies of transition metals' compounds (small oxides, carbonyls, Cp compounds and three monofluorides), ωB97M-V is off by a mean of 0.22 eV (2.9%), which passes the limit of 5% that was set beforehand, as do its trends."], "members": [{"member": "MoBr(CO)3", "ωB97M-V": 8.11, "PBE0-D3(BJ)": 8.37, "r²SCAN-D4": 8.46, "B2GP-PLYP-D3(BJ)": 8.45, "CCSD(T)": 8.31}, {"member": "MnBr(CO)3", "note": "ωB97M-V is 0.50 eV from CCSD(T) for this value, so the main value is unsure. CCSD(T) is unsure, since its triples move it by 1.56 eV for this value.", "ωB97M-V": 6.75, "PBE0-D3(BJ)": 7.15, "r²SCAN-D4": 8.32, "B2GP-PLYP-D3(BJ)": 7.68, "CCSD(T)": 7.25}, {"member": "FeBr(CO)3", "note": "The methods disagree on the spin of FeBr(CO)3: the quartet is lower in ωB97M-V, by up to 0.05 eV. The relaxed FeBr(CO)3 is taken as the doublet in every method. ωB97M-V is 0.40 eV from CCSD(T) for this value, so the main value is unsure. Its own record has more doubts.", "ωB97M-V": 7.46, "PBE0-D3(BJ)": 7.79, "r²SCAN-D4": 8.55, "B2GP-PLYP-D3(BJ)": 8.38, "CCSD(T)": 7.85}, {"member": "RuBr(CO)3", "ωB97M-V": 8.02, "PBE0-D3(BJ)": 7.97, "r²SCAN-D4": 7.88, "B2GP-PLYP-D3(BJ)": 7.95, "CCSD(T)": 7.94}, {"member": "CoBr(CO)3", "note": "The methods disagree on the spin of CoBr(CO)3: the singlet is lower in B2GP-PLYP-D3(BJ), by up to 0.13 eV. The relaxed CoBr(CO)3 is taken as the triplet in every method. The methods disagree on the spin of CoBr(CO)3⁺: the quartet is lower in ωB97M-V, by up to 0.08 eV. The relaxed CoBr(CO)3⁺ is taken as the doublet in every method.", "ωB97M-V": 8.39, "PBE0-D3(BJ)": 8.48, "r²SCAN-D4": 8.68, "B2GP-PLYP-D3(BJ)": 8.93, "CCSD(T)": 8.55}, {"member": "RhBr(CO)3", "ωB97M-V": 8.85, "PBE0-D3(BJ)": 8.92, "r²SCAN-D4": 8.97, "B2GP-PLYP-D3(BJ)": 9.25, "CCSD(T)": 9.02}, {"member": "IrBr(CO)3", "ωB97M-V": 8.81, "PBE0-D3(BJ)": 8.91, "r²SCAN-D4": 8.95, "B2GP-PLYP-D3(BJ)": 9.14, "CCSD(T)": 8.98}], "agreement": {"margin": 0.05, "all methods": {"on_each_member's_sign": {"agree": 7, "disagree": 0}, "on_each_pair's_order": {"agree": 17, "disagree": 3, "too_close_to_tell": 1}}, "PBE0-D3(BJ) against ωB97M-V": {"on_each_member's_sign": {"agree": 7, "disagree": 0}, "on_each_pair's_order": {"agree": 20, "disagree": 0, "too_close_to_tell": 1}, "mean_difference": 0.171, "mean_absolute_difference_as_percent_of_the_mean_size": 2.3, "mean_absolute_difference_in_changes_between_members_as_percent_of_their_mean_size": 21.8}, "r²SCAN-D4 against ωB97M-V": {"on_each_member's_sign": {"agree": 7, "disagree": 0}, "on_each_pair's_order": {"agree": 17, "disagree": 3, "too_close_to_tell": 1}, "mean_difference": 0.489, "mean_absolute_difference_as_percent_of_the_mean_size": 6.6, "mean_absolute_difference_in_changes_between_members_as_percent_of_their_mean_size": 77.7}, "B2GP-PLYP-D3(BJ) against ωB97M-V": {"on_each_member's_sign": {"agree": 7, "disagree": 0}, "on_each_pair's_order": {"agree": 19, "disagree": 1, "too_close_to_tell": 1}, "mean_difference": 0.484, "mean_absolute_difference_as_percent_of_the_mean_size": 6.3, "mean_absolute_difference_in_changes_between_members_as_percent_of_their_mean_size": 46.7}, "CCSD(T) against ωB97M-V": {"on_each_member's_sign": {"agree": 7, "disagree": 0}, "on_each_pair's_order": {"agree": 20, "disagree": 0, "too_close_to_tell": 1}, "mean_difference": 0.216, "mean_absolute_difference_as_percent_of_the_mean_size": 3.0, "mean_absolute_difference_in_changes_between_members_as_percent_of_their_mean_size": 23.8}}}, {"quantity": "the adiabatic electron affinity, in eV", "methods_and_checks": ["Single points in PySCF, in a triple-zeta basis with diffuse functions (quadruple zeta for CCSD(T)), on ωB97X-D3(BJ) structures, with a shared spin–orbit shift and, unless the value is vertical, zero-point energy. A member may never have been made. Each ion has the lowest form that any start reached. Other isomers weren't searched for, and may lie lower. The check that follows covers only the members that are marked as within it. On 36 measured adiabatic electron affinities of transition metals' compounds (mostly oxides and carbonyls, with only two halides), ωB97M-V is off by a mean of 0.20 eV (9.8%), which passes the limit of 12% that was set beforehand, as do its trends."], "members": [{"member": "MoBr(CO)3", "ωB97M-V": 3.26, "PBE0-D3(BJ)": 3.47, "r²SCAN-D4": 3.54, "B2GP-PLYP-D3(BJ)": 3.72, "CCSD(T)": 3.6}, {"member": "MnBr(CO)3", "note": "In the reference determinant of CCSD(T), MnBr(CO)3⁻ is a mixture of spins (⟨S²⟩ is 1.18, against 0.75 for a pure doublet), which makes CCSD(T) and B2GP-PLYP-D3(BJ) less sure.", "ωB97M-V": 1.95, "PBE0-D3(BJ)": 2.22, "r²SCAN-D4": 2.34, "B2GP-PLYP-D3(BJ)": 1.46, "CCSD(T)": 2.14}, {"member": "FeBr(CO)3", "note": "The methods disagree on the spin of FeBr(CO)3: the quartet is lower in ωB97M-V, by up to 0.05 eV. The relaxed FeBr(CO)3 is taken as the doublet in every method. In the reference determinant of CCSD(T), FeBr(CO)3⁻ is a mixture of spins (⟨S²⟩ is 2.61, against 2.00 for a pure triplet), which makes CCSD(T) and B2GP-PLYP-D3(BJ) less sure.", "ωB97M-V": 2.53, "PBE0-D3(BJ)": 2.75, "r²SCAN-D4": 3.01, "B2GP-PLYP-D3(BJ)": 2.04, "CCSD(T)": 2.78}, {"member": "RuBr(CO)3", "note": "ωB97M-V is 0.38 eV from CCSD(T) for this value, so the main value is unsure.", "ωB97M-V": 2.59, "PBE0-D3(BJ)": 2.8, "r²SCAN-D4": 3.0, "B2GP-PLYP-D3(BJ)": 3.26, "CCSD(T)": 2.97}, {"member": "CoBr(CO)3", "note": "The methods disagree on the spin of CoBr(CO)3: the singlet is lower in B2GP-PLYP-D3(BJ), by up to 0.13 eV. The relaxed CoBr(CO)3 is taken as the triplet in every method. ωB97M-V is 0.47 eV from CCSD(T) for this value, so the main value is unsure. Its own record has more doubts.", "ωB97M-V": 1.77, "PBE0-D3(BJ)": 2.02, "r²SCAN-D4": 2.48, "B2GP-PLYP-D3(BJ)": 1.7, "CCSD(T)": 2.24}, {"member": "RhBr(CO)3", "ωB97M-V": 1.52, "PBE0-D3(BJ)": 1.7, "r²SCAN-D4": 1.91, "B2GP-PLYP-D3(BJ)": 1.78, "CCSD(T)": 1.58}, {"member": "IrBr(CO)3", "ωB97M-V": 1.58, "PBE0-D3(BJ)": 1.77, "r²SCAN-D4": 1.9, "B2GP-PLYP-D3(BJ)": 1.66, "CCSD(T)": 1.57}], "agreement": {"margin": 0.05, "all methods": {"on_each_member's_sign": {"agree": 7, "disagree": 0}, "on_each_pair's_order": {"agree": 14, "disagree": 5, "too_close_to_tell": 2}}, "PBE0-D3(BJ) against ωB97M-V": {"on_each_member's_sign": {"agree": 7, "disagree": 0}, "on_each_pair's_order": {"agree": 20, "disagree": 0, "too_close_to_tell": 1}, "mean_difference": 0.219, "mean_absolute_difference_as_percent_of_the_mean_size": 10.1, "mean_absolute_difference_in_changes_between_members_as_percent_of_their_mean_size": 5.0}, "r²SCAN-D4 against ωB97M-V": {"on_each_member's_sign": {"agree": 7, "disagree": 0}, "on_each_pair's_order": {"agree": 18, "disagree": 1, "too_close_to_tell": 2}, "mean_difference": 0.426, "mean_absolute_difference_as_percent_of_the_mean_size": 19.6, "mean_absolute_difference_in_changes_between_members_as_percent_of_their_mean_size": 20.4}, "B2GP-PLYP-D3(BJ) against ωB97M-V": {"on_each_member's_sign": {"agree": 7, "disagree": 0}, "on_each_pair's_order": {"agree": 15, "disagree": 5, "too_close_to_tell": 1}, "mean_difference": 0.06, "mean_absolute_difference_as_percent_of_the_mean_size": 16.6, "mean_absolute_difference_in_changes_between_members_as_percent_of_their_mean_size": 71.4}, "CCSD(T) against ωB97M-V": {"on_each_member's_sign": {"agree": 7, "disagree": 0}, "on_each_pair's_order": {"agree": 19, "disagree": 1, "too_close_to_tell": 1}, "mean_difference": 0.24, "mean_absolute_difference_as_percent_of_the_mean_size": 11.2, "mean_absolute_difference_in_changes_between_members_as_percent_of_their_mean_size": 27.9}}}, {"quantity": "the peak of the total cross section for ionisation by electrons, in Å²", "methods_and_checks": ["The binary-encounter-Bethe (BEB) model, on PySCF's Hartree–Fock orbitals with its threshold moved to DFT's ionisation energy, or on G₀W₀'s levels from ωB97X-D3(BJ). Both have core potentials beyond Ne. On 1 measured peak cross section of a transition metal's compound, BEB on Hartree–Fock's levels is off by 0.30 Å² (2.0%), but that is too few to judge."], "members": [{"member": "MoBr(CO)3", "BEB on Hartree–Fock's levels": 15.7, "BEB on G₀W₀'s levels": 18.5}, {"member": "MnBr(CO)3", "BEB on Hartree–Fock's levels": 14.5, "BEB on G₀W₀'s levels": 16.1}, {"member": "FeBr(CO)3", "note": "The methods disagree on the spin of FeBr(CO)3: the quartet is lower in ωB97M-V, by up to 0.05 eV. The relaxed FeBr(CO)3 is taken as the doublet in every method.", "BEB on Hartree–Fock's levels": 14.3, "BEB on G₀W₀'s levels": 16.7}, {"member": "RuBr(CO)3", "BEB on Hartree–Fock's levels": 16.2, "BEB on G₀W₀'s levels": 19.0}, {"member": "CoBr(CO)3", "note": "The methods disagree on the spin of CoBr(CO)3: the singlet is lower in B2GP-PLYP-D3(BJ), by up to 0.13 eV. The relaxed CoBr(CO)3 is taken as the triplet in every method.", "BEB on Hartree–Fock's levels": 13.7, "BEB on G₀W₀'s levels": 16.3}, {"member": "RhBr(CO)3", "BEB on Hartree–Fock's levels": 16.3, "BEB on G₀W₀'s levels": 19.0}, {"member": "IrBr(CO)3", "BEB on Hartree–Fock's levels": 16.7, "BEB on G₀W₀'s levels": 19.4}], "agreement": {"BEB on G₀W₀'s levels against BEB on Hartree–Fock's levels": {"on_each_member's_sign": {"agree": 7, "disagree": 0}, "on_each_pair's_order": {"agree": 18, "disagree": 2, "too_close_to_tell": 1}, "mean_difference": 2.51, "mean_absolute_difference_as_percent_of_the_mean_size": 16.4, "mean_absolute_difference_in_changes_between_members_as_percent_of_their_mean_size": 30.6}}}, {"quantity": "the mean static electronic polarisability, in Å³", "methods_and_checks": ["ωB97M-V without its VV10 term, in PySCF, with all electrons in x2c-TZVPPall and diffuse functions. The polarisability is the electronic part alone, from the dipole in small static fields. The check that follows covers only the members that are marked as within it. On 16 measured polarisabilities (of hydrides, halides, three metallocenes and OsO4), ωB97M-V is off by a mean of 0.31 Å³ (3.6%), which passes the limit of 6% that was set beforehand, as do its trends."], "members": [{"member": "MoBr(CO)3", "ωB97M-V": 16.8}, {"member": "MnBr(CO)3", "ωB97M-V": 14.4}, {"member": "FeBr(CO)3", "note": "The methods disagree on the spin of FeBr(CO)3: the quartet is lower in ωB97M-V, by up to 0.05 eV. The relaxed FeBr(CO)3 is taken as the doublet in every method.", "ωB97M-V": 14.5}, {"member": "RuBr(CO)3", "ωB97M-V": 15.7}, {"member": "CoBr(CO)3", "note": "The methods disagree on the spin of CoBr(CO)3: the singlet is lower in B2GP-PLYP-D3(BJ), by up to 0.13 eV. The relaxed CoBr(CO)3 is taken as the triplet in every method.", "ωB97M-V": 14.2}, {"member": "RhBr(CO)3", "ωB97M-V": 15.1}, {"member": "IrBr(CO)3", "ωB97M-V": 15.7}]}]}